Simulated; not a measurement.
{"formula": "Ti2MnPdPt2Al2", "space_group": "P-4m2", "property": "a calculation that gave no result", "of": {"calculation": "the spins' linear response", "settings": {"transition": "Néel", "functional": "r2SCAN"}}, "method": {"name": "the spins' linear response, for the crystal as relaxed in r²SCAN", "program": "dft"}, "notes": ["The remaining notes are on the crystal's structure and ground state.", "r²SCAN can give a metal moments that are too large, or that the real one lacks, and can choose the wrong order."], "structure": {"cell": {"a": 4.368, "c": 6.194}, "sites": [["Ti", "2g", 0, 0.5, 0.2455], ["Mn", "1a", 0, 0, 0], ["Pd", "1c", 0.5, 0.5, 0.5], ["Pt", "1b", 0.5, 0.5, 0], ["Pt", "1d", 0, 0, 0.5], ["Al", "2g", 0, 0.5, 0.748]], "relaxed_in": "r²SCAN", "starting_structure": "a calculated one from the Open Quantum Materials Database"}, "ground_state": {"method": "r²SCAN", "program": "dft", "energy_above_hull_meV_per_atom": 47, "magnetic_order": "antiferromagnetic"}, "notes_on_the_results": {"notes": ["The calculation in r²SCAN gave no ordering temperature. On the response's finer mesh some of its spins lose over half of their moment, which makes it another magnetic state, so there are no values."]}, "run_times": {"this_calculation": ["r²SCAN single point (16 atoms, 54 k-points, spin-polarised, light settings): 17 s on 4 vCPUs (AMD EPYC).", "r²SCAN single point with exchange couplings (16 atoms, 384 k-points, spin-polarised): 24 min on 16 vCPUs (AMD EPYC).", "Together these used 6.4 vCPU-hours."]}}